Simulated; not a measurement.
{"formula": "BaCuP2", "space_group": "P2/m", "property": "electric field gradients and quadrupole couplings", "method": {"name": "r²SCAN", "program": "dft", "known_error": "In our tests on 74 crystals, 83 quadrupole couplings of various elements lay typically 10% from the measured ones, and within 25% four times in five, though small ones can be far off."}, "notes": ["The gradients are for atoms at rest. Vzz is the tensor's principal value of largest size. A coupling is the size of eQVzz/h, for the isotope's tabulated quadrupole moment Q (Stone, IAEA, INDC(NDS)-0833, 2021). A site's number counts its element's sites in the structure's order."], "caution": "Some of these results are doubtful; see the notes after them.", "structure": {"cell": {"a": 4.989, "b": 4.113, "c": 9.28, "beta": 99.18}, "sites": [["Ba", "1a", 0, 0, 0], ["Ba", "1h", 0.5, 0.5, 0.5], ["Cu", "2m", 0.393, 0, 0.7771], ["P", "2m", 0.0147, 0, 0.614], ["P", "2n", 0.483, 0.5, 0.8796]], "relaxed_in": "r²SCAN", "starting_structure": "a calculated one from the Alexandria database"}, "values": {"sites": {"Ba1": {"Vzz_1e21_V_per_m2": -7.21, "asymmetry": 0.53, "isotope": "137Ba", "quadrupole_coupling_size_MHz": 41.1, "highest_NQR_line_MHz": 21.5}, "Ba2": {"Vzz_1e21_V_per_m2": -5.55, "asymmetry": 0.91, "isotope": "137Ba", "quadrupole_coupling_size_MHz": 31.7, "highest_NQR_line_MHz": 17.9}, "Cu": {"Vzz_1e21_V_per_m2": 9.47, "asymmetry": 0.17, "Vzz_axis": "at 76° to its shortest bond (to P)", "isotope": "63Cu", "quadrupole_coupling_size_MHz": 50.4, "highest_NQR_line_MHz": 25.3}, "P1": {"Vzz_1e21_V_per_m2": -6.02, "asymmetry": 0.14}, "P2": {"Vzz_1e21_V_per_m2": 7.61, "asymmetry": 0.22}}}, "ground_state": {"method": "r²SCAN", "program": "dft", "energy_above_hull_meV_per_atom": 103, "magnetic_order": "none"}, "notes_on_the_results": {"notes": ["By Löwdin's projections, Cu's d orbitals hold 9.70 electrons, and dxy + dx²−y² − (dxz + dyz)/2 − dz² is −0.08, with z along the axis of Vzz. These counts move charge from anions to cations, so they compare only between sites with like neighbours, and to about 0.03 electron. A positive imbalance makes Vzz more positive, but uneven p orbitals, which aren't counted, often outweigh it.", "At Ba1, Ba2, P1 and P2, a coarser mesh of k-points may change the gradient by up to a quarter, or by 0.04 × 10²¹ V/m² where it is small.", "Where the asymmetry is near 1, Vzz's sign and axis say little."]}, "run_times": {"this_property": ["r²SCAN single point with electric field gradients, 2 runs (8 atoms): 21 s (1,000 k-points) and 29 s (2,184 k-points) on 16 vCPUs (Intel Xeon).", "r²SCAN single point (8 atoms, 500 k-points): 6 s on 16 vCPUs (AMD EPYC).", "Together these used 15 vCPU-minutes."]}}